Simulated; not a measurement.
{"formula": "PtGe4", "space_group": "P4/nbm", "property": "optical response and colour of a metal", "method": {"name": "r²SCAN", "program": "dft", "known_error": "In our tests on 21 metals, its reflectance near 633 nm missed the measured one by 4 percentage points in the median, but by 19 to 28 in copper, TiN and AuAl₂, and in an earlier test by 38 in VN."}, "notes": ["The spectrum is that of independent particles, without local fields or spin–orbit coupling. The free electrons' damping isn't calculated, but taken as 0.1 eV. The transitions between bands are smeared by 0.1 eV, and their lifetimes, which would smooth peaks and dips, are left out.", "A reflectance is a flat surface's at normal incidence, and the colour is that of its mirror reflection in daylight. They and ε are means over polarisations. The film is free-standing and has that mean ε, and the sunlight is AM1.5G. The sphere is far smaller than the wavelength, and a value for a range is a mean over photon energy.", "The lowest plasmon is taken as the first energy at which ε₁ rises through zero with an ε₂ under 2, or under 5 if that zero is sharp. The strongest peak of energy loss can lie far higher. Over 8 eV ε₁ often grazes zero, so the plasmon can be many eV wide, and another zero could have counted. Its energy hasn't been tested against measurement."], "values": {"unscreened_plasma_energy_of_free_electrons_eV": 5.45, "least_unscreened_plasma_energy_over_polarisations_eV": 5.34, "polarisation_of_plasmon_and_onset": "none, as they are those of the mean ε", "lowest_plasmon_eV": 17.77, "interband_onset_eV": null, "reflectance_percent": {"450 nm": 66, "550 nm": 67, "633 nm": 66, "650 nm": 66}, "permittivity_at_633_nm": {"ε1": -7.3, "ε2": 35}, "interband_ε2": {"0.5 eV": 105, "0.75 eV": 75, "1 eV": 46, "1.25 eV": 46, "1.5 eV": 42, "2 eV": 35, "3 eV": 20, "5 eV": 9.2}, "plasmonic_quality_−ε1/ε2_at_633_nm": 0.21, "colour_CIELAB": {"L*": 85, "a*": 0, "b*": 1, "C*": 1}, "sunlight_absorbed_by_an_opaque_piece_percent": 30, "daylight_through_a_10_nm_film_percent": 12, "width_of_hyperbolic_range_eV": 0.0, "absorption_of_a_small_sphere_in_water_um2_per_um3": {"400 to 700 nm": 9.1, "700 to 1350 nm": 3.2}, "mean_interband_ε2_from_800_to_2500_nm": 59}, "structure": {"origin_choice": 2, "cell": {"a": 6.012, "c": 4.952}, "sites": [["Pt", "2a", 0.25, 0.25, 0], ["Ge", "8m", 0.0878, 0.9122, 0.2632]], "relaxed_in": "r²SCAN", "starting_structure": "a guess, made by putting other elements into another crystal's structure, and relaxing or resizing it with learned potentials"}, "ground_state": {"method": "r²SCAN", "program": "dft", "energy_above_hull_meV_per_atom": 223, "magnetic_order": "none"}, "notes_on_the_results": {"notes": ["The free electrons' plasma energy is 5.45 eV (5.3 across c and 5.7 along c). With the transitions between bands, the lowest plasmon lies at 17.77 eV, where the mean ε₁ rises through zero and ε₂, with the free electrons' part, is 0.43.", "The mean ε₂ of the transitions between bands is already over 1 at 0.3 eV, the lowest energy that is looked at, so no onset is given. A clear window, in which it stays under 1 just above the plasmon, is looked for only where the plasmon lies under 5 eV.", "The absorption of a small sphere of it in water has no strong, clear peak between 0.5 and 5 eV, but rises to 52 μm² per μm³ by 5 eV. The sphere's plasmon needs ε₁ near −3.5 and a small ε₂.", "The remaining notes are on the crystal's structure and ground state.", "Another structure of this formula, one built by analogy with a form of PtSn₄, in space group Ccce, lies 60 meV per atom below the crystal."]}, "run_times": {"this_property": ["r²SCAN single point with independent-particle optics (10 atoms, 300 k-points, 150-point k-mesh for the optics, 139 bands, k·p interpolation between the k-points): 81 s on 4 vCPUs (AMD EPYC)."]}}